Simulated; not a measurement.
{"formula": "RbScCr2O8", "space_group": "P-3m1", "property": "surface energy and band edges", "of": {"face": "(0 0 0 1)", "termination": "half a plane of Rb, with O at 0.42 Å beneath it as cut"}, "method": {"name": "r²SCAN on a slab, with HSE06 for the band edges that are marked so", "program": "dft", "known_error": "In our tests on ten faces, ionisation energies were on average 0.4 eV off in HSE06 and 0.8 in r²SCAN, and up to 1.1 and 1.7 too low (MgO), and seven faces' affinities 0.3 and 0.4 eV off on average, and up to 0.9 and 1.2; the surface energy is untested."}, "notes": ["The cut leaves half of one plane on each side, and a face that ends in a whole plane can have very different values.", "The cut breaks 22.3 Rb–O (3.04 to 3.24 Å) bonds per nm², for the two new faces together.", "The slab is bare and stoichiometric. A learned potential (PET-OMat) chose its cut and starting positions, from which r²SCAN relaxed it, with its middle held. A reconstruction may have been missed.", "The remaining notes are on the crystal's structure and ground state.", "In a chromate or an alkali metal's vanadate, the gap in r²SCAN can be too wide, as four were by 15 to 23% in our tests."], "structure": {"cell": {"a": 5.569, "c": 7.638}, "sites": [["Rb", "1a", 0, 0, 0], ["Sc", "1b", 0, 0, 0.5], ["Cr", "2d", "1/3", "2/3", 0.2643], ["O", "2d", "1/3", "2/3", 0.0555], ["O", "6i", 0.1713, 0.8287, 0.3342]], "relaxed_in": "r²SCAN", "starting_structure": "a calculated one from the Materials Cloud three-dimensional crystals database, as copied in the data set Massive Atomic Diversity", "slab": {"atoms": 72, "thickness_A": 22.9, "surface_cell": {"a": 5.57, "b": 9.65, "gamma": 90.0}}}, "values": {"surface_energy_J_per_m2": 0.24, "ionisation_energy_eV": 6.33, "electron_affinity_eV": 3.69, "ionisation_energy_hse06_eV": 7.03, "electron_affinity_hse06_eV": 3.32, "gap_at_face_eV": 2.64, "tensile_surface_stress_averaged_over_directions_N_per_m": -0.1, "outer_atoms_move_out_from_slab_middle_A": {"Rb": -0.22}}, "ground_state": {"method": "r²SCAN", "program": "dft", "energy_above_hull_meV_per_atom": 0, "magnetic_order": "none"}, "run_times": {"this_property": ["The learned potential PET-OMat, first guess at the structure, which DFT may not use (12 atoms): 9 s on 4 vCPUs (AMD EPYC).", "The learned potential PET-OMat, screening and relaxations of candidate slabs, 3 runs (at most 128 atoms): from 87 s (1 face) to 12 min (12 faces) on 16 vCPUs, summing to 17 min.", "r²SCAN relaxation in a fixed cell, 6 runs (cell with vacuum): from 14 s (48 atoms, 6 k-points, 5 steps) to 69 s (72 atoms, 6 k-points, 8 steps) on 16 vCPUs, summing to 3.9 min.", "r²SCAN single point, 7 runs (cell with vacuum): from 13 s (48 atoms, 12 k-points) to 53 s (72 atoms, 8 k-points) on 16 vCPUs, summing to 3.3 min.", "r²SCAN single point, 5 runs: from 8 s (12 atoms, 60 k-points) to 39 s (48 atoms, 3 k-points, cell with vacuum) on 4 vCPUs, summing to 85 s.", "r²SCAN single point with band energies, 3 runs (cell with vacuum): from 48 s (72 atoms, 8 k-points, bands at 18 k-points) to 73 s (72 atoms, 12 k-points, bands at 18 k-points) on 16 vCPUs, summing to 3.0 min.", "r²SCAN single point with band energies, 2 runs (12 atoms, bands at 1 k-point): 4 s (48 k-points) and 4 s (36 k-points) on 4 vCPUs (AMD EPYC).", "HSE06 single point with band energies (12 atoms, 48 k-points, bands at 1 k-point): 23 s on 16 vCPUs (Intel Xeon).", "HSE06 single point, 3 runs (cell with vacuum): from 37 s (36 atoms, 6 k-points) to 2.3 min (48 atoms, 6 k-points) on 16 vCPUs, summing to 3.7 min.", "Together these used 8.3 vCPU-hours.", "These runs were for 3 cuts of its faces together."]}}